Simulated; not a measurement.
{"property": "formation energy and charge levels of a defect in a 2D semiconductor or insulator", "host": "monolayer phosphorene (black phosphorus)", "formula": "P", "defect": "an adatom of Mn", "symbol": "Mn_ad", "series": ["Adatoms on monolayer phosphorene, with what is put in changing", "Monolayers with Mn as an adatom, with the host changing"], "method": "Plane-wave PAW DFT in our DFT code, on a free-standing monolayer that repeats only in its plane, with no symmetry and no vibrations. r²SCAN+rVV10 made 145 rough relaxations in a cell of 48 sites at one k-point, from different sites, remade bonds, random moves and net spins, and from the lowest neutral shapes among 120 relaxations in a learned potential. The search had no starts from the learned potential PET-MAD. In 3,051 other cases its starts gave a neutral form over 0.1 eV (4% of a typical gap) below the other first starts' in 1.0%, and such a form of another defect in 2.4%. That test covered only neutral states. r²SCAN+rVV10 relaxed the lowest few at each charge in the main cell of 144 sites at Γ, and HSE06, which has no dispersion here, relaxed the lowest few of those, and each charge's shape at the next. r²SCAN+rVV10 also tried HSE06's lowest. rev-vdW-DF2 relaxed only r²SCAN+rVV10's lowest, or failing that HSE06's. Each of these three functionals has its own lattice, which is held. Forces were brought under 0.025 eV/Å. The charges from −2 to +2 were tried. The screened hybrid is a single point on HSE06's structure. It is r²SCAN with a share of exact exchange that follows the sheet's calculated screening, from 7% at short range to 100% at long range. Spin–orbit coupling is only in the values that name it, which are single points with any moment along the normal. Each listed charge's lowest state in the main cell was tested by our DFT code's search for lower electronic states. A charged cell is corrected to a lone defect by our own form of the dielectric-slab correction (after Komsa and others, Phys. Rev. X 4, 031044), with r²SCAN+rVV10's static polarisabilities and the far atoms' potentials.", "lab_check_and_known_error": "This kind missed its lab check for levels, sites and ionisation energies, and passed it for the type of doping. The levels were measured by tunnelling in Mo and W dichalcogenides on substrates, while these sheets are free, and are themselves uncertain by 0.1 to 0.35 eV. With spin–orbit shifts added, HSE06's one-electron levels missed 21 measured depths by 0.30 eV on average (14% of the gap, against a mark of 10%), mostly by being shallower, and ordered 87% of clearly different pairs rightly. Its charge transition levels missed 12 by 0.29 eV (15%), the screened hybrid's by 0.27 (14%), and both ordered only 55% rightly. HSE06 had the measured type of doping in 24 of 26 cases, and the site, shape or spin in 10 of 14, some of them measured on thicker crystals, and two hosts' ionisation energies missed by 3% on average. Before doubtful measurements were set aside those were 25 of 29, 10 of 15 and, for three hosts, 6%. No formation energy was checked against a measurement. In r²SCAN+rVV10, and mostly in Mo and W dichalcogenides, a cell about twice as large moved formation energies and levels by 0.02 eV on average (under 1% of the mean energy or gap), though a shallow carrier's can move by 0.2. In that functional VASP repeated 49 formation energies to 0.02 eV on average (0.7% of their mean size), and 99 levels to under 0.01 eV (0.3% of the gap). In 59 cases from across this kind, a search with three times the starts found an HSE06 state that was over 0.1 eV lower (4% of a typical gap) at 10 of 195 charges, by up to 0.85 eV, though at none in a Mo or W dichalcogenide.", "definitions": "A defect counts as named while its guests stay near their sites and no other atom leaves its own by most of a bond. Other defects of the same atoms, such as swaps, weren't searched in full. Charge transition levels are thermodynamic, between the lowest shapes and spins found at each charge, and include the weakly screened energy of charging a sheet in vacuum. Of the band gaps, only the screened hybrid's and G₀W₀'s have that energy too, so a level just beyond another method's edge (a negative depth) can be inside a free sheet's gap. The screened hybrid's depths can be a few tenths of an eV too large, as its gap is mostly wider than G₀W₀'s and lacks spin–orbit coupling. A substrate or a dielectric would narrow the gap, and make donors and acceptors shallower. A carrier spreads over the cell if its mean weight on the outer half of the atoms is over 60% of that on all. A charge that is only such a carrier isn't counted, and a method that doesn't hold a charge has no value for its levels. A defect that is positive at mid-gap acts as a donor, and one that is negative as an acceptor, while a neutral one may still be a deep trap. There two charges are given where a level lies within 0.1 eV, and a neutral defect's spread carrier counts as given up. The screening length is 2π times the in-plane polarisability. One-electron levels are Kohn–Sham eigenvalues above that method's valence band, aligned by the far atoms with no charge correction. They're among the ten bands on either side of the last filled one, less those that spread over the cell. Without spin or spin–orbit coupling each holds two electrons. HSE06's solid reservoirs have r²SCAN+rVV10's cells, which are scaled to its own minimum unless they hold layers, chains or molecules. In a limit that is rich in one of the host's elements, the monolayer sets the other's, and no further compound is considered. A method in which the monolayer is unstable against its elements has no such limits. Heights count from the bent sheet, and nearest atoms are in Å from the defect's middle, with z along the normal. Moments are Hirshfeld's. A small v is a vacancy.", "notes": ["The functionals differ over magnetic metals, and HSE06 suits them least, so formation energies from metallic Mn are less sure, though the levels don't rest on that. In HSE06, r²SCAN+rVV10 and rev-vdW-DF2 that metal has 4.0, 2.8 and 0.5 μB, and a cohesion of 2.3, 3.3 and 4.0 eV an atom.", "In HSE06 and r²SCAN+rVV10 neutral Mn_ad is metastable, since the same atoms are lower as another defect, which is described at the end. No barrier between them was calculated, and no other neutral value is of that form.", "In r²SCAN+rVV10 the level to the charge +2 lies well inside the valence band, and isn't listed.", "At the charge -1, HSE06 didn't hold a further electron at the defect.", "At the charge -2, HSE06 didn't hold a further electron at the defect."], "host_values": {"lattice_constants_Å": {"HSE06": [3.284, 4.583], "r²SCAN+rVV10": [3.288, 4.587], "rev-vdW-DF2": [3.309, 4.541]}, "bonds_in_HSE06_Å": {"P–P": [2.2, 2.23]}, "band_gap_eV": {"HSE06": 1.6, "screened hybrid": 2.15, "r²SCAN+rVV10": 1.03, "rev-vdW-DF2": 0.78, "r²SCAN+rVV10 with spin–orbit coupling": 1.03, "G₀W₀ from r²SCAN, on HSE06's structure": 2.18}, "valence_band_from_the_vacuum_eV": {"HSE06": -5.46, "screened hybrid": -5.76, "r²SCAN+rVV10": -5.2, "rev-vdW-DF2": -5.16, "r²SCAN+rVV10 with spin–orbit coupling": -5.2}, "static_screening_length_in_r²SCAN+rVV10_Å": 32.4}, "formation_energy_when_neutral_eV": {"caution": "Some of these results are doubtful; see the notes after them.", "from α-Mn": {"HSE06": 1.25, "r²SCAN+rVV10": 1.51, "rev-vdW-DF2": 2.11}, "notes_on_the_results": {"caution": ["At the charge 0 the same atoms were 0.3 eV lower as another defect, in HSE06, which isn't counted."]}}, "energy_released_as_the_free_neutral_atom_joins_the_sheet_eV": {"HSE06": 1.0, "r²SCAN+rVV10": 1.83, "rev-vdW-DF2": 1.9}, "charge_with_the_Fermi_level_at_mid_gap": {"HSE06": "0", "screened hybrid": "0", "r²SCAN+rVV10": "0", "rev-vdW-DF2": "0"}, "charges_stable_within_the_gap": {"HSE06": [1, 0], "screened hybrid": [1, 0]}, "charge_transition_levels": [{"transition": "(+1/0)", "caution": "Some of these results are doubtful; see the notes after them.", "from_the_vacuum_eV": {"HSE06": -4.77, "screened hybrid": -4.88, "r²SCAN+rVV10": -5.0, "rev-vdW-DF2": -5.38, "r²SCAN+rVV10 with spin–orbit coupling": -5.0}, "above_the_valence_band_eV": {"HSE06": 0.69, "screened hybrid": 0.88, "r²SCAN+rVV10": 0.19, "rev-vdW-DF2": -0.22, "r²SCAN+rVV10 with spin–orbit coupling": 0.19}, "below_the_conduction_band_eV": {"HSE06": 0.91, "screened hybrid": 1.27, "r²SCAN+rVV10": 0.84, "rev-vdW-DF2": 1.0, "r²SCAN+rVV10 with spin–orbit coupling": 0.84}, "notes_on_the_results": {"caution": ["At the charge 0 the same atoms were 0.3 eV lower as another defect, in HSE06, which isn't counted."]}}], "agreement_of_the_methods": "HSE06, r²SCAN+rVV10 and rev-vdW-DF2 agree on the sign of the formation energy from the elements, and span 0.86 eV, or 41% of the largest. HSE06, screened hybrid, r²SCAN+rVV10 and rev-vdW-DF2 agree on its charge at mid-gap. From the vacuum, the 4 functionals' (+1/0) levels span 0.61 eV, or 38% of HSE06's gap.", "states": [{"charge": 1, "method": "HSE06", "net_spin_μB": 6, "structure": "One Mn lies 1.73 Å beyond the sheet's outer plane of atoms, in a hollow, with 3 P at 2.61 and 2.71 (×2) Å. The sheet bends by 0.2 Å across the cell.", "largest_moments_μB": ["Mn 5.45", "P 0.08", "P 0.07", "P 0.07"], "Bader_charges_e": ["Mn +0.76"], "one_electron_levels_in_the_gap_eV": {"HSE06": ["0.00: up, filled, 57% on Mn, 43% on P", "1.20: down, empty, 79% on P, 21% on Mn", "1.49: down, empty, 89% on P, 11% on Mn", "1.55: down, empty, 90% on P, 10% on Mn"], "r²SCAN+rVV10 with spin–orbit coupling": ["0.57: empty", "0.93 (×2): empty"]}, "charge_correction_eV": 0.63, "nearest_atoms": ["Mn 0.00 0.00 2.60", "P 0.00 1.87 0.79", "P 1.60 -1.26 0.82", "P -1.60 -1.26 0.82", "P 0.00 -2.77 0.86"], "next_states_found": [{"higher_by_eV": {"HSE06": 0.24}, "net_spin_μB": 4, "structure": "One Mn lies 1.41 Å beyond the sheet's outer plane of atoms, in a hollow, with 3 P at 2.41 and 2.47 (×2) Å. The sheet bends by 0.2 Å across the cell."}]}, {"charge": 0, "method": "HSE06", "net_spin_μB": 5, "structure": "One Mn lies 1.68 Å beyond the sheet's outer plane of atoms, in a hollow, with 3 P at 2.48 and 2.60 (×2) Å. The sheet bends by 0.2 Å across the cell.", "largest_moments_μB": ["Mn 5.00"], "Bader_charges_e": ["Mn +0.67"], "one_electron_levels_in_the_gap_eV": {"HSE06": ["0.61: up, filled, 51% on Mn, 49% on P", "0.88: down, filled, 74% on P, 26% on Mn"], "r²SCAN+rVV10 with spin–orbit coupling": ["0.41: filled", "0.52: filled"]}, "nearest_atoms": ["Mn 0.00 0.00 2.51", "P 0.00 1.80 0.79", "P 1.56 -1.19 0.80", "P -1.56 -1.19 0.80", "P 0.00 -2.73 0.86"], "next_states_found": [{"higher_by_eV": {"HSE06": 0.51}, "net_spin_μB": 3, "structure": "One Mn lies 1.37 Å beyond the sheet's outer plane of atoms, in a hollow, with 3 P at 2.27 and 2.43 (×2) Å. Its moments are opposed (a broken-symmetry state), so this isn't a true gap between multiplets."}]}], "lowest_neutral_shapes_of_the_search": [{"method": "r²SCAN+rVV10, roughly, in the small cell", "above_the_lowest_eV": 0.0, "net_spin_μB": 5, "structure": "One Mn lies 1.56 Å beyond the sheet's outer plane of atoms, in a hollow, with 3 P at 2.43 and 2.49 (×2) Å."}, {"method": "r²SCAN+rVV10, roughly, in the small cell", "above_the_lowest_eV": 0.18, "net_spin_μB": 3, "structure": "One Mn lies 1.31 Å beyond the sheet's outer plane of atoms, in a hollow, with 3 P at 2.25 and 2.34 (×2) Å."}, {"method": "r²SCAN+rVV10, roughly, in the small cell", "above_the_lowest_eV": 0.39, "net_spin_μB": 3, "structure": "One Mn lies 0.83 Å beyond the sheet's outer plane of atoms, in a hollow, with 4 P at 2.18, 2.27, 2.30 and 2.41 Å. Of the host's atoms, these have drawn apart: P–P from 2.21 to 3.04 Å. The sheet bends by 0.2 Å across the cell."}, {"method": "r²SCAN+rVV10, roughly, in the small cell", "above_the_lowest_eV": 0.43, "net_spin_μB": 5, "structure": "One Mn lies 0.95 Å beyond the sheet's outer plane of atoms, in a hollow, with 4 P at 2.32, 2.35, 2.54 and 2.59 Å. Of the host's atoms, these have drawn apart: P–P from 2.21 to 3.22 Å."}], "the_same_neutral_atoms_as_another_defect": {"lower_by_eV": {"HSE06": 0.27, "r²SCAN+rVV10": 0.61}, "method": "HSE06", "net_spin_μB": 5, "structure": "One Mn lies in the sheet's middle plane, in a hollow, with 8 P at 2.42 (×4), 2.78 (×2) and 2.87 (×2) Å. Of the host's atoms, these have drawn apart: P–P from 2.23 to 3.69 Å (×2). The sheet bends by 0.6 Å across the cell."}, "run_times": ["r²SCAN+rVV10 single point in our DFT code (48 atoms): 12 s on 4 vCPUs (AMD EPYC).", "r²SCAN+rVV10 rough relaxations of the search, up to eight in turn, in our DFT code, 24 runs (49 atoms): 225 to 2,325 s each on 4 vCPUs (AMD EPYC 9755).", "relaxations with a learned potential, and not DFT (49 atoms): 8 s on one shared H100.", "r²SCAN+rVV10 single point in our DFT code, 4 runs (144 to 145 atoms): 32 to 158 s each on 16 vCPUs (AMD EPYC, AMD EPYC 9755).", "r²SCAN+rVV10 relaxation in our DFT code, 13 runs (145 atoms): 314 to 761 s each on 16 vCPUs (AMD EPYC 9755).", "HSE06 single point in our DFT code (144 atoms): 13 s on one H200.", "HSE06 relaxation in our DFT code, 12 runs (145 atoms): 18 to 54 s each on one H100.", "r²SCAN+rVV10 search for a lower electronic state in our DFT code, 4 runs (145 atoms): 397 to 433 s each on 16 vCPUs (AMD EPYC 9755).", "HSE06 search for a lower electronic state in our DFT code, 3 runs (145 atoms): 36 to 39 s each on one H100.", "screened hybrid single point in our DFT code (144 atoms): 35 s on one H200.", "screened hybrid single point with a search for a lower electronic state in our DFT code, 2 runs (145 atoms): 89 to 106 s each on one H100.", "rev-vdW-DF2 single point in our DFT code (144 atoms): 20 s on 16 vCPUs (AMD EPYC).", "rev-vdW-DF2 relaxation with a search for a lower electronic state in our DFT code, 2 runs (145 atoms): 312 to 340 s each on 16 vCPUs (AMD EPYC 9755).", "r²SCAN+rVV10 spin–orbit single point in our DFT code (144 atoms): 10 s on one H100.", "r²SCAN+rVV10 spin–orbit single point with a search for a lower electronic state in our DFT code, 2 runs (145 atoms): 29 to 48 s each on one H100."]}